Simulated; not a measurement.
{"formula": "TiO2", "space_group": "C2/m", "property": "point defect", "of": {"defect": "O vacancy", "site": ["O", "4i", 0.133, 0, 0.5036]}, "method": {"name": "HSE06 supercell at one k-point, with the atoms held where r²SCAN left them after a search in PBEsol, and corrected for its size", "program": "VASP 6.6.1, with our DFT code for the band gap and the permittivities, and pydefect 0.10.1 for the correction", "known_error": "Seven anion vacancies' levels were 0.5 eV from measured ones on average."}, "notes": ["In such a compound of Ti, HSE06's gap may be too wide as well as too narrow, and the levels' depths err with it.", "The remaining notes are on the crystal's structure and ground state.", "In a wide-gap oxide of Ti, V, Nb, Ta, Mo or W, the gap in r²SCAN is typically 0 to 15% below the measured edge of absorption, by our tests."], "caution": "Some of these results are doubtful; see the notes after them.", "structure": {"cell": {"a": 12.187, "b": 3.733, "c": 6.561, "beta": 107.01}, "sites": [["Ti", "4i", 0.1007, 0, 0.2097], ["Ti", "4i", 0.1944, 0, 0.7827], ["O", "4i", 0.0583, 0, 0.8705], ["O", "4i", 0.133, 0, 0.5036], ["O", "4i", 0.264, 0, 0.1531], ["O", "4i", 0.3615, 0, 0.7942]], "relaxed_in": "r²SCAN", "starting_structure": "a calculated one from the Materials Project"}, "values": {"host_band_gap_eV": 4.38, "stable_charges": [2, 1, 0], "further_charges_may_be_stable": true, "transition_levels": [{"charges": "+2/+1", "above_valence_band_eV": 3.95, "below_conduction_band_eV": 0.43}, {"charges": "+1/0", "above_valence_band_eV": null, "below_conduction_band_eV": null}]}, "ground_state": {"method": "r²SCAN", "program": "our DFT code", "energy_above_hull_meV_per_atom": 0, "magnetic_order": "none"}, "notes_on_the_results": {"notes": ["Charges from +2 to 0 were calculated, in a supercell of 96 atoms whose images lie 9.9 Å apart. There, at one mean-value k-point, away from Γ, VASP relaxed seven defect structures with PBEsol, and then, with r²SCAN, the best at each charge that the defect held. A relaxation stops, often at its first step in the second functional, once it is predicted to gain under 4 meV more in the first or 8 meV in the second, and that gain is counted. One that runs out of steps may have up to 50 meV left. The size correction (after Kumagai and Oba) uses a static permittivity of 26 to 32 by axis. Of three sites it is on the one that is lowest at a charge of +2, by 0.24 and 0.98 eV in PBEsol. Its other charges were started only there, and on another site its levels may differ. Of the four sites that O has, only three were calculated.", "VASP then ran HSE06 on two of the defect's structures and on the perfect cell, with the atoms held. Those are the states that were stable in r²SCAN or might become so, and the hybrid hasn't tested any other charge. The valence-band top is the perfect cell's highest level, moved by r²SCAN's step from its k-point to the true top, and the gap of 4.4 eV is HSE06's by our DFT code.", "As the Fermi level rises through the gap, the defect's charge goes from +2 to +1, then 0. (+2/+1) lies 3.95 eV above the valence-band top and 0.43 eV below the conduction-band bottom. (+1/0) isn't settled: at a charge of 0, a further electron may well be held like the one before it, but this method can't show by how much. It isn't known whether the defect can turn negative.", "Counting from the valence-band top, the study from r²SCAN's energies, in the same gap, has (+2/+1) at 3.97 eV; (+1/0) not settled. That study's energy at a charge of +1 isn't plain r²SCAN's, whose self-interaction tends to spread a carrier. The trapped electron's energy is taken from its orbital, as calculated in the same structure without that carrier.", "At a charge of +2, its 2 nearest Ti (at first 1.76 to 1.85 Å away) move about 0.4 Å outwards. At a charge of +1, with one unpaired electron and 85% of the atoms' spin on one Ti, its 2 nearest Ti (at first 1.76 to 1.85 Å away) move about 0.4 Å outwards.", "With self-interaction taken out, the study in r²SCAN traps an electron 0.41 eV from the conduction-band bottom, at a charge of +1. Methods can differ by half an eV or more on such a carrier, even on one structure.", "Another form of this crystal is 2 meV per atom lower, so this one may be unstable to a distortion that this supercell can't hold."]}, "run_times": {"this_property": ["Our DFT code, r²SCAN single point (12 atoms, 72 k-points): 7 s on 4 vCPUs (AMD EPYC).", "Our DFT code, HSE06 single point with band energies (12 atoms, 36 k-points, bands at 6 k-points): 52 s on 16 vCPUs (AMD EPYC).", "Our DFT code, r²SCAN single point with band energies (12 atoms, 135 k-points, bands at 4 k-points): 7 s on 4 vCPUs (AMD EPYC).", "Our DFT code, r²SCAN DFPT Γ-point phonons, permittivity and Born charges with their ground state (12 atoms, 72 k-points, further k-points of its own for the field's response): 17 s on 16 vCPUs (AMD EPYC).", "pydefect, finite-size charge corrections, 11 runs: 2 to 4 s each on 4 vCPUs, summing to 26 s.", "Its runs, timed or not, include those on the perfect crystal, and the semilocal search for the defect's structures."]}}